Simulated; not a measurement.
{"formula": "K3Ta2AsSe11", "space_group": "Cc", "property": "each d shell's own U and V, and the gap and moments with them", "method": {"name": "linear response for U and V, starting from the crystal as relaxed in r²SCAN+rVV10", "program": "dft", "settings": {"element": "Ta"}, "run_in": "PBEsol+U+V", "as_run": ["The DFT code calculated U and V by linear response in PBEsol, without spin and with no atom moved, and repeated that until they were self-consistent."], "by_quantity": ["band gap: PBEsol with its own U and V"], "in_general": "U, the repulsion within a d shell, and V, that with the ligands' p shells, come from their occupations' response to shifted levels, self-consistently in PBEsol, on the ground state's structure and magnetic order. A U belongs to its functional and orbitals, here the 2+ ions'. Gaps missed measured ones by 0.7 eV on average. A 3d oxide's valence top can be falsely O p, as in LiCoO₂. The DFT code calculates the states, their responses and each U and V. Our own scripts take means, gaps and orbitals' shares from its outputs, and the middle of any V that it gives only as a range.", "caveats": ["U and V are calculated, but the orbitals on which they act were chosen here partly for giving gaps nearer to some measured ones, perhaps including this crystal's."]}, "notes": ["The DFT code calculated U and V by linear response in PBEsol, without spin and with no atom moved, and repeated that until they were self-consistent."], "structure": {"cell": {"a": 14.902, "b": 12.882, "c": 9.946, "beta": 100.61}, "sites": [["K", "4a", 0, 0.0674, 0], ["K", "4a", 0.1174, 0.417, 0.7547], ["K", "4a", 0.2431, 0.0751, 0.6626], ["Ta", "4a", 0.1988, 0.2286, 0.2728], ["Ta", "4a", 0.3832, 0.2921, 0.0878], ["As", "4a", 0.4604, 0.1495, 0.8173], ["Se", "4a", 0.0372, 0.1703, 0.6742], ["Se", "4a", 0.087, 0.3117, 0.0724], ["Se", "4a", 0.1174, 0.3497, 0.4268], ["Se", "4a", 0.1271, 0.076, 0.3299], ["Se", "4a", 0.2031, 0.2019, 0.0127], ["Se", "4a", 0.2986, 0.4656, 0.0264], ["Se", "4a", 0.3078, 0.4062, 0.2521], ["Se", "4a", 0.332, 0.248, 0.4838], ["Se", "4a", 0.3683, 0.1554, 0.2945], ["Se", "4a", 0.3915, 0.3159, 0.8284], ["Se", "4a", 0.395, 0.0922, 0.0123]], "relaxed_in": "r²SCAN+rVV10", "starting_structure": "a measured one from the Crystallography Open Database"}, "values": {"mean_U_by_linear_response_in_eV": 3.01, "mean_V_to_the_ligands_by_linear_response_in_eV": 0.36, "band_gap_by_PBEsol+U+V_in_eV": 1.24, "largest_moment_of_an_atom_by_PBEsol+U+V_in_μB": 0, "d_share_of_the_valence-band_top_by_PBEsol+U+V_in_%": 4}, "notes_on_the_results": {"notes": ["U: Ta1 2.99 and Ta2 3.03 eV. V: Ta–Se 0.51 to 0.54 eV at 2.35 Å and 0.26 eV at 2.89 Å, with 0.24 to 0.46 eV at lengths between.", "Raising the d levels of one Ta atom drives electrons out of its shell at 0.734 per eV with the potential held, and at 0.232 once the other electrons have responded, on average over the Ta atoms. U is roughly the difference of those two rates' reciprocals.", "Occupations of the natural d orbitals, out of 1: Ta1, 3.41 electrons, 0.40, 0.38, 0.36, 0.29, 0.27 of each spin; Ta2, 3.38 electrons, 0.40, 0.38, 0.34, 0.30, 0.27 of each spin.", "Band gap: U and V give 1.24 eV, the same U alone gives 1.18 eV, and plain PBEsol gives 1.18 eV.", "Within 0.3 eV of the k-mesh's band edges, the valence band is 91% Se p and 4% Ta d, and the conduction band 58% Se p, 18% As p and 9% Ta d. Here d is counted on the 2+ ions' orbitals."]}, "run_times": {"this_calculation": ["PBEsol+U+V self-consistent Hubbard parameters by DFPT with ground states and bands (34 atoms, 2 k-points, 2-point q-mesh): 27 min on 60 vCPUs (AMD EPYC)."]}}